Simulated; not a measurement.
{"formula": "LaAsS", "space_group": "Pnma", "property": "Seebeck coefficient against doping and temperature", "of": {"carriers": "holes"}, "method": {"name": "Boltzmann equation at a constant relaxation time, on HSE06's bands with spin–orbit coupling, as our own script fitted them to its levels and r²SCAN's", "program": "The DFT code and BoltzTraP2 26.3.1", "known_error": "In our tests on five undoped semimetals at 300 K, it had the wrong sign in two, and missed the measured coefficients by 8 to 79 μV/K, while it gave another, Fe₂VAl, a false gap of about 1 eV. In later tests with the DFT code on ScAs and WSi₂, whose bands overlap by over 1 eV, it had the right signs, and missed their small coefficients by up to 7 μV/K. In our tests on 16 doped crystals with gaps under 1 eV in r²SCAN, it missed 66 measured coefficients by 20 μV/K in the median, and nine in ten by under 70. Our checks add no k-points between the lines that a note describes, so a value can occasionally be off by several times what they show, above all where many bands cross near an edge, as in a supercell. The valence and conduction bands come so close near the Fermi level that the interpolation may not follow them, which our checks wouldn't show. That can put the mean conductivities about 10% off, the first set's mean coefficients about 10% or 10 μV/K, whichever is more, and the other values perhaps further."}, "notes": ["The undoped values hang on the gap, and the coefficient above all on the assumption that electrons and holes have the same relaxation time.", "Each mass is that of one parabolic band with as many holes and the same conductivity or Seebeck coefficient. Those are of the holes alone, and count the undoped crystal's own among them.", "While one sign of carrier conducts, the coefficient depends on how the relaxation time changes with energy, and not on its length. The second set of values has scattering in proportion to the density of states, which in doped crystals missed measurements by more, nearly always falling short, and sometimes had the wrong sign.", "Doping only moves the Fermi level in the static crystal's bands, which is crude at 10²¹ per cm³. Phonon drag and polarons are left out, and whether the crystal can be so doped or so heated isn't calculated."], "caution": "Some of these results are doubtful; see the notes after them.", "values": {"net_doping_per_cm3": [1e+18, 1e+19, 1e+20, 1e+21], "seebeck_coefficient_microvolt_per_K": {"300 K": [122, 136, null, null], "600 K": [-12, 91, 63, null], "900 K": [-24, 20, 92, null]}, "seebeck_coefficient_with_scattering_by_density_of_states_microvolt_per_K": {"300 K": [89, 93, 21, null], "600 K": [-16, 54, 36, null], "900 K": [-10, 13, 47, null]}, "seebeck_coefficient_by_axis_microvolt_per_K": {"a": {"300 K": [null, null, null, null], "600 K": [null, null, null, null], "900 K": [null, null, null, null]}, "b": {"300 K": [106, null, null, null], "600 K": [-36, 72, 65, null], "900 K": [-46, -2, 96, null]}, "c": {"300 K": [154, 144, 27, null], "600 K": [43, 128, 59, null], "900 K": [27, 67, 86, null]}}, "conductivity_over_relaxation_time_1e18_per_ohm_m_s": {"300 K": [1.1, 4.9, 21, null], "600 K": [4.4, 5.2, 20, null], "900 K": [8.3, 8.4, 19, null]}, "conductivity_over_relaxation_time_by_axis_1e18_per_ohm_m_s": {"a": {"300 K": [null, null, null, null], "600 K": [null, null, null, null], "900 K": [null, null, null, null]}, "b": {"300 K": [2.1, 9.6, 36, null], "600 K": [9.1, 10, 36, null], "900 K": [17, 17, 35, null]}, "c": {"300 K": [1.0, 4.8, 25, null], "600 K": [3.9, 5.2, 24, null], "900 K": [7.5, 8.1, 21, null]}}, "undoped_seebeck_coefficient_microvolt_per_K": {"300 K": -24, "600 K": -28, "900 K": -29}, "undoped_seebeck_coefficient_with_scattering_by_density_of_states_microvolt_per_K": {"300 K": -31, "600 K": -26, "900 K": -13}, "undoped_seebeck_coefficient_by_axis_microvolt_per_K": {"a": {"300 K": null, "600 K": null, "900 K": null}, "b": {"300 K": -45, "600 K": -51, "900 K": -50}, "c": {"300 K": 25, "600 K": 27, "900 K": 22}}, "undoped_conductivity_over_relaxation_time_1e18_per_ohm_m_s": {"300 K": 0.92, "600 K": 4.4, "900 K": 8.3}, "undoped_conductivity_over_relaxation_time_by_axis_1e18_per_ohm_m_s": {"a": {"300 K": null, "600 K": null, "900 K": null}, "b": {"300 K": 1.9, "600 K": 9.2, "900 K": 17}, "c": {"300 K": 0.83, "600 K": 3.9, "900 K": 7.5}}, "undoped_carriers_of_each_sign_per_cm3": {"300 K": 7.5e+17, "600 K": 5.4e+18, "900 K": 1.4e+19}, "fermi_level_below_the_valence_band_top_eV": {"300 K": [-0.03, 0.03, 0.2, null], "600 K": [-0.05, 0.0, 0.19, null], "900 K": [-0.05, -0.02, 0.17, null]}, "conductivity_mass_in_electron_masses": {"300 K": [0.05, 0.059, 0.14, null], "600 K": [0.078, 0.083, 0.14, null], "900 K": [0.11, 0.11, 0.15, null]}, "seebeck_mass_in_electron_masses": {"300 K": [0.27, 0.26, null, null], "600 K": [0.25, 0.25, 0.23, null], "900 K": [0.26, 0.26, 0.27, null]}, "highest_power_factor_over_relaxation_time_1e10_W_per_m_K2_s": {"300 K": null, "600 K": 15, "900 K": 26}, "doping_at_that_power_factor_per_cm3": {"300 K": null, "600 K": 5e+20, "900 K": 6e+20}, "seebeck_coefficient_at_that_power_factor_microvolt_per_K": {"300 K": null, "600 K": 52, "900 K": 67}, "with_a_coefficient_of_at_least_100_microvolt_per_K": {"highest_power_factor_over_relaxation_time_1e10_W_per_m_K2_s": {"600 K": 11}, "doping_at_that_power_factor_per_cm3": {"600 K": 4e+19}, "seebeck_coefficient_at_that_power_factor_microvolt_per_K": {"600 K": 104}}, "gap_of_these_bands_eV": 0.1}, "structure": {"cell": {"a": 17.784, "b": 3.975, "c": 4.083}, "sites": [["La", "4c", 0.1464, 0.25, 0.2305], ["As", "4c", 0.0025, 0.25, 0.6965], ["S", "4c", 0.3142, 0.25, 0.2335]], "relaxed_in": "r²SCAN", "starting_structure": "a calculated one from the Materials Project"}, "ground_state": {"method": "r²SCAN", "program": "dft", "energy_above_hull_meV_per_atom": 0, "magnetic_order": "none"}, "notes_on_the_results": {"notes": ["The bands are r²SCAN's, corrected by a fit to HSE06's own levels at 50 k-points. Near the edges the fit misses a point that is left out of it by about 7 meV, on average.", "The bands have a gap of 0.10 eV, against a gap of 0.10 eV in r²SCAN with spin–orbit coupling. A narrow gap or an overlap can change much with the method, and these results with it. HSE06 was made self-consistent on a thin k-mesh, which can widen a narrow gap by about 0.05 eV. HSE06 places f bands only roughly, so these results would be unreliable if the narrow f bands of La lay near a band edge, which this calculation doesn't tell.", "The sums count the calculated bands' states within 1.2 eV of the band edges, with BoltzTraP2's limit on the Fermi function's argument (fd._FD_XMAX) set to 60. For the second set, our script finds the mean squared velocity at each energy in bins of 0.005 meV, on up to eight randomly shifted k-meshes.", "BoltzTraP2 interpolated the bands from 708 k-points that symmetry leaves distinct, and misses further points near the edges by about 4 meV. The crystal's lattice planes lie up to 17.8 Å apart, so each k-point near a band edge was put on a line of 16 across the zone, at right angles to those planes. As a check, the sums were repeated with lines of half as many, and with a Fourier series that is smoother from one line to the next, and on a coarser mesh of the interpolated bands, each time with other random shifts. That changes the given tables of Seebeck coefficients and conductivities by 5% or less, with a coefficient's size taken as at least 86 μV/K and at most 500. Any that it changes by over 5%, or doesn't give, is null, as is an axis's coefficient wherever its conductivity is. So is any mass or power factor that rests on one, or itself changes by over 10%, or whose best doping isn't settled. The values along an axis are null wherever it conducts under 2% as well as the best, since the fit's errors of a few meV can exceed the bands' own dispersion along it.", "If the real crystal has a gap, even HSE06 may leave it too narrow or closed, since the structure was relaxed without one, which can move the bonds that set it.", "The undoped crystal's own electrons and holes change the coefficient by 10 μV/K or more up to 10¹⁸ per cm³ at 300 K, up to 10¹⁹ at 600 K and up to 10²⁰ at 900 K, and the second set's often at heavier doping and lower temperature too. Those values, of which some even have their sign reversed, hang on the gap, and on giving electrons and holes the same relaxation time.", "A Seebeck coefficient is also null where the Fermi level would lie over 0.5 eV beyond the gap, which wasn't calculated.", "The values without an axis are for grains of all orientations side by side. It can conduct under 5% as well along a as it does at best, so the coefficient there is of little use, and a few carriers of the other sign can set it.", "The highest power factor is sought among the dopings of 10¹⁷ to 10²¹ per cm³ that give the coefficient the carriers' own sign, and leave the Fermi level within 0.5 eV of the gap. At 600 K it is still rising at one of those limits. At 600 and 900 K its coefficient is under 100 μV/K in size, so the carriers' own conduction of heat would leave a poor thermoelectric.", "The remaining notes are on the crystal's structure and ground state.", "Learned potentials relaxed some other structures of this formula and put them higher, and DFT didn't calculate them, so one may still be lower.", "The ground state's bands, in r²SCAN, touch or overlap only slightly, and that functional can close a real gap."]}, "run_times": {"this_property": ["r²SCAN+SOC single point with band energies, 13 runs (12 atoms, 64 k-points): from 20 s (bands at 8 k-points) to 4.3 min (bands at 96 k-points) on 16 vCPUs, summing to 15 min.", "Gaussian-process model of a hybrid's correction to the bands, 4 runs: 1 to 2 s each on 4 vCPUs (AMD EPYC), summing to 7 s.", "HSE06+SOC single point with band energies, 3 runs (12 atoms, 18 k-points, light settings): from 2.8 min (bands at 12 k-points) to 4.3 min (bands at 18 k-points) on 16 vCPUs (AMD EPYC), summing to 10 min.", "BoltzTraP2, band interpolation and Boltzmann transport, 4 runs (12 atoms, 8 bands): from 21 s to 42 s (both of those: 708 irreducible k-points) on 4 vCPUs (Intel Xeon), summing to 2.0 min.", "Together these used 6.8 vCPU-hours."]}}